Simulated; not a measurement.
{"formula": "MgCoFe4O8", "space_group": "R3m", "property": "lattice thermal conductivity", "of": {"temperature_K": 600}, "method": {"name": "the phonons' Boltzmann equation with three-phonon, four-phonon and isotope scattering but none by spins, and wave-like tunnelling between branches, on forces from r²SCAN+U", "program": "The DFT code, phono3py 4.13 and FourPhonon 1.3, with our own scripts for the force constants", "known_error": "In our test of r²SCAN near 300 K on 44 crystals that are bonded in three dimensions, it lay typically 13% above single crystals' measured values and 50% above polycrystals', and one in ten was off by a factor of 2. None of those was a metal or a magnet, or held hydrogen."}, "notes": ["The crystal is taken as perfectly ordered, and any mixing of its elements on one kind of site, as in a solid solution, would usually lower the conductivity, and greatly if their masses differ widely.", "The conductivity is a mean over directions, for the perfect lattice as it is at 0 K, whether or not that survives to this temperature.", "The force constants were fitted to the forces in 100 randomly displaced supercells, with Born charges found by perturbation theory with PBEsol+U, on the crystal as relaxed in that, with a U of 3.32 eV on Co and 3.5 eV on Fe.", "The forces are those of the ferrimagnetic state that was calculated, at 0 K. Heat that the spins carry is left out, and so is their scattering of phonons. That scattering would lower the lattice's part, above all where the spins are disordered. In our test at 300 K, MnF₂, MnO and MnTe, and NiO and Fe₂O₃ with a U, came out at 0.7 to 1.4 times their measured conductivities, but Cr₂O₃ at 3.4 times.", "The strongest bonds set the cubic forces' share, which says little of a loosely held atom.", "The carriers' medians are weighted by the heat that each mode carries, and that of the free path needn't be the product of the other two. These medians follow whichever modes still carry the heat, so more scattering can raise them.", "Branches are counted from the lowest at each wavevector.", "The phonons' mesh has 729 wavevectors, and a listed mode's share of the heat is that of all its equivalent wavevectors together. The modes nearest Γ also stand for the longer waves that the mesh misses, so their shares, and those of the lowest frequencies, depend on the mesh.", "Tunnelling between branches is in the conductivity, and is left out of the shares of the heat and of the medians.", "An element's sites are numbered in the order in which the structure lists them.", "The heat capacity and the diffusivity too are the vibrations' alone.", "Wavevectors q are in the reciprocal axes of the conventional cell.", "The remaining notes are on the crystal's structure and ground state.", "In our tests on oxides, the gap in r²SCAN with a U missed measured ones by 0.5 eV on average, and was about as often too wide as too narrow.", "r²SCAN+U can choose the wrong magnetic order, or give one to a crystal that really has none."], "structure": {"cell": {"a": 5.946, "c": 14.593}, "sites": [["Mg", "3a", 0, 0, 0], ["Co", "3a", 0, 0, 0.3772], ["Fe", "3a", 0, 0, 0.6217], ["Fe", "9b", 0.1691, 0.8309, 0.8318], ["O", "3a", 0, 0, 0.2417], ["O", "3a", 0, 0, 0.7538], ["O", "9b", 0.1545, 0.8455, 0.0888], ["O", "9b", 0.1745, 0.8255, 0.5783]], "relaxed_in": "r²SCAN+U (U = 2.3 eV on Co and 2.5 eV on Fe)", "starting_structure": "a calculated one from the Materials Project"}, "values": {"conductivity_W_per_m_K": 8.4, "conductivity_by_axis_W_per_m_K": {"a": 8.7, "b": 8.7, "c": 8.0}, "isotopically_pure_conductivity_W_per_m_K": 8.5, "conductivity_in_100_nm_grains_W_per_m_K": 5.3, "conductivity_by_axis_within_one_100_nm_grain_W_per_m_K": {"a": 5.4, "b": 5.4, "c": 5.0}, "frequency_below_which_heat_is_carried_in_100_nm_grains_cm-1": {"50%": 91, "90%": 243}, "percent_of_heat_by_the_lowest_three_branches_in_100_nm_grains": 79, "lattice_thermal_diffusivity_mm2_per_s": 2.3, "isochoric_heat_capacity_MJ_per_m3_K": 3.62, "heat_carriers": {"median_free_path_nm": 57, "median_speed_km_per_s": 3.9, "median_lifetime_ps": 13, "percent_of_heat_capacity_that_carries_half_the_heat": 0.42}, "frequency_below_which_heat_is_carried_cm-1": {"50%": 73, "90%": 175}, "percent_of_heat_by_frequency_cm-1": {"0 to 50": 23, "50 to 100": 49, "100 to 150": 17, "150 to 200": 3, "200 to 250": 4, "250 to 300": 2, "over 300": 4}, "percent_of_heat_by_branch": {"1": 24, "2": 39, "3": 25, "4": 1, "5": 0, "6": 2, "7 to 42": 10}, "modes_that_carry_the_most_heat": [{"branch": 3, "at": "q = (1/9, 0, 0)", "equivalent_wavevectors": 6, "frequency_cm-1": 57, "speed_km_per_s": 7.8, "lifetime_ps": 29, "percent_of_heat": 8.8}, {"branch": 2, "at": "q = (1/9, 0, 0)", "equivalent_wavevectors": 6, "frequency_cm-1": 30, "speed_km_per_s": 4.2, "lifetime_ps": 60, "percent_of_heat": 5.2}, {"branch": 2, "at": "q = (1/9, 0, 1/3)", "equivalent_wavevectors": 6, "frequency_cm-1": 45, "speed_km_per_s": 4.3, "lifetime_ps": 42, "percent_of_heat": 3.7}, {"branch": 2, "at": "q = (0, 1/9, 1/3)", "equivalent_wavevectors": 6, "frequency_cm-1": 45, "speed_km_per_s": 4.2, "lifetime_ps": 41, "percent_of_heat": 3.3}, {"branch": 1, "at": "q = (0, 1/9, 1/3)", "equivalent_wavevectors": 6, "frequency_cm-1": 45, "speed_km_per_s": 4.3, "lifetime_ps": 39, "percent_of_heat": 3.3}, {"branch": 1, "at": "q = (1/9, 0, 0)", "equivalent_wavevectors": 6, "frequency_cm-1": 26, "speed_km_per_s": 3.7, "lifetime_ps": 46, "percent_of_heat": 3.2}, {"branch": 3, "at": "q = (1/9, 0, 1/3)", "equivalent_wavevectors": 6, "frequency_cm-1": 80, "speed_km_per_s": 7.3, "lifetime_ps": 13, "percent_of_heat": 3.2}, {"branch": 3, "at": "q = (0, 0, 1/3)", "equivalent_wavevectors": 2, "frequency_cm-1": 60, "speed_km_per_s": 7.8, "lifetime_ps": 24, "percent_of_heat": 2.9}], "heat_capacity_weighted_anharmonic_linewidth_percent_of_frequency": 3.8, "cubic_forces_at_classical_thermal_displacements_percent_of_harmonic": 23, "four_phonon_percent_of_heat_carrying_phonons_scattering": 8, "tunnelling_percent_of_conductivity": 8}, "ground_state": {"method": "r²SCAN+U", "program": "dft", "energy_above_hull_meV_per_atom": 13, "magnetic_order": "ferrimagnetic"}, "notes_on_the_results": {"notes": ["The conductivity would be 8% higher without four-phonon scattering, and unchanged in the relaxation-time approximation.", "Our own correction for the longest sound waves, which phono3py's mesh samples poorly, gives 15% of the conductivity.", "The grains' walls are taken to scatter every phonon. The conductivity in grains includes 0.71 W/(m K) of tunnelling, which was calculated again with the walls' scattering added to the modes' widths. The values by axis within one grain include tunnelling.", "Tunnelling isn't calculated again for the mean values without four-phonon scattering and with one isotope of each element, but is held at 0.71 W/(m K).", "By the fitted force constants, the lowest optical mode at Γ is 127 cm⁻¹, moving the atoms mostly perpendicular to c, with 93% of its kinetic energy on Fe (93% on Fe2); and the lowest mode of the waves that double the cell, at q = (0, 0, 3/2), is 94 cm⁻¹, moving the atoms mostly perpendicular to c, with 65% of its kinetic energy on Fe (58% on Fe2), 23% on O and 12% on Co. A mode can be low because its atoms are heavy, so these shares needn't show which atom is held most loosely.", "A separate calculation of its harmonic spectrum, by frozen waves, found no imaginary mode at its own wavevectors."]}, "run_times": {"this_property": ["Drawing of randomly displaced supercells: 2 s on 4 vCPUs (Intel Xeon).", "r²SCAN+U single point, 104 runs (spin-polarised): from 18 s (42 atoms, 12 k-points) to 1.9 min (70 atoms, 12 k-points) on 16 vCPUs, summing to 64 min.", "PBEsol+U single point, 6 runs (14 atoms, spin-polarised): from 6 s (50 k-points, light settings) to 26 s (400 k-points) on 4 vCPUs (AMD EPYC), summing to 82 s.", "PBEsol+U search for the lowest filling of the orbitals, 2 runs (14 atoms, 16 k-points, spin-polarised, light settings): 4 to 19 s each on 4 vCPUs (AMD EPYC).", "PBEsol+U relaxation (14 atoms, 5×5×5 k-mesh, spin-polarised, 5 steps): 19 s on 4 vCPUs (AMD EPYC).", "PBEsol+U single point with band energies (14 atoms, 320 k-points, bands at 101 k-points, spin-polarised): 22 s on 16 vCPUs (AMD EPYC).", "PBEsol+U single point with band energies, 2 runs (14 atoms, 320 k-points, spin-polarised): 23 s (bands at 20 k-points) and 23 s (bands at 11 k-points) on 4 vCPUs (AMD EPYC).", "PBEsol+U DFPT permittivity and Born charges with their ground state (14 atoms, 196 k-points, further k-points of its own for the field's response, spin-polarised): 39 s on 16 vCPUs (AMD EPYC).", "phono3py and FourPhonon, phonon Boltzmann transport with three-phonon scattering and randomly sampled four-phonon processes, after a fit of force constants to given forces (14 atoms, 729 three-phonon q-points): 7.0 min on 16 vCPUs (AMD EPYC).", "Together these used 19 vCPU-hours."]}}